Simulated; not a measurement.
{"title": "HCl breaking the Ge–Si dimer bond of (*Ge)(*Si)(*SiCl)GeCl, on Si₀.₅Ge₀.₅(100)-(2×1), with one Cl on each dimer atom, at site 5", "sort": "cleavage of a dimer bond", "process": "chemical etching, by neutral molecules or atoms in a vacuum, with no ions, light or solvent", "equation": "(*Ge)(*Si)(*SiCl)GeCl + HCl(g) → (*Ge)(*Si)GeCl₂ + *SiHCl", "notation": "A star marks an atom that is bound to the rest of the solid, a dot a dangling bond, and (g) one molecule or atom in the gas.", "surface": "Si₀.₅Ge₀.₅(100)-(2×1), with one Cl on each dimer atom.", "molecules": ["HCl, hydrogen chloride"], "series": [{"series": "A molecule breaks one of a surface atom's bonds (the proton's relay: none; the surface: Si₀.₅Ge₀.₅(100)-(2×1), with one Cl on each dimer atom; the site: 5; the bond: to *SiCl (a dimer bond); the atom's end groups: Cl; the atom's bonds to the solid: 3)", "what_changes": "the etchant", "here": "HCl"}, {"series": "A molecule breaks one of a surface atom's bonds (the etchant: HCl; the proton's relay: none; the surface: Si₀.₅Ge₀.₅(100)-(2×1), with one Cl on each dimer atom; the site: 5; the atom's end groups: Cl; the atom's bonds to the solid: 3; the kind of bond: one to the solid)", "what_changes": "the bond", "here": "to *SiCl (a dimer bond)"}, {"series": "A molecule breaks one of a surface atom's bonds (the etchant: HCl; the proton's relay: none; the atom's end groups: Cl; the atom's bonds to the solid: 3; the kind of bond: one to the solid)", "what_changes": "the surface and its site, and where an atom has unlike bonds the one that breaks", "here": "Si₀.₅Ge₀.₅(100)-(2×1), with one Cl on each dimer atom; site 5; (*Ge)(*Si)(*SiCl)GeCl; bond to *SiCl (a dimer bond)"}, {"series": "A molecule breaks one of a surface atom's bonds (the etchant: HCl; the proton's relay: none; the surface: Si₀.₅Ge₀.₅(100)-(2×1), with one Cl on each dimer atom; the site: 5; the atom's end groups at first: Cl; the kind of bond: one to the solid; the earlier steps' gas: HCl)", "what_changes": "the number of earlier steps on that atom, and where an atom has unlike bonds the one that breaks", "here": "0, (*Ge)(*Si)(*SiCl)GeCl, bond to *SiCl (a dimer bond)"}, {"series": "A molecule breaks one of a surface atom's bonds (the etchant: HCl; the proton's relay: none; the surface: Si₀.₅Ge₀.₅(100)-(2×1), with one Cl on each dimer atom; the site: 5; the atom's end groups at first: Cl; the kind of bond: one to the solid; the earlier steps' gas: Cl₂)", "what_changes": "the number of earlier steps on that atom, and where an atom has unlike bonds the one that breaks", "here": "0, (*Ge)(*Si)(*SiCl)GeCl, bond to *SiCl (a dimer bond)"}, {"series": "A molecule breaks one of a surface atom's bonds (the etchant: HX; the proton's relay: none; the surface: Si₀.₅Ge₀.₅(100)-(2×1), with one X on each dimer atom; the site: atom 54, (*Ge)(*Si)(*SiX)GeX; the bond: to *SiX (a dimer bond); the atom's end groups: X; the atom's bonds to the solid: 3)", "what_changes": "the halogen X", "here": "Cl"}], "method": {"slab": "The slab was cut from the bulk crystal, with 7 atomic layers and an H-capped back. The lowest 2 layers and their H are held. For this record DFT relaxed all but the 32 held atoms of the slab's 80 (Ge₂₈Si₂₈H₁₆Cl₈), in a periodic cell of 11.07 by 11.07 Å at 90° (1.22 nm²) that is 27.5 Å high. The cell's sides and the held atoms' places were set beforehand, with our DFT code, another plane-wave PAW code.", "dft": "Plane-wave PAW DFT in VASP 6.6.1, with a cutoff of 500 eV, a 2×2 mesh of k-points shifted from Γ by 0.5 and 0.5 of a step, Gaussian smearing of 0.01 eV and a dipole correction. Each gas is one molecule in a box, at the same cutoff. The PAW datasets are VASP's Cl_h, Ge_GW, Ge_d, H_GW and Si, whose projectors are applied in real space on slabs. Of an element's two, the one with the d shell as valence is for its atoms in the bonds that the search named, those that leave, those bound to N, O or F before the step, and a gas's. Structures were converged on r²SCAN+rVV10's own forces, to 0.03 eV/Å unless a doubt says otherwise, by our optimiser, in which a learned potential only chooses the next point. A few later relaxations took BFGS steps instead. Each energy is then a single point from a fresh start, with its total moment held at a whole number. Where a closed shell on a slab had orbitals that polarise easily, or a narrow gap, a start with opposed moments was tried too, and a triplet if that won, if the gap was narrow or, in r²SCAN+rVV10, if one atom had filled and empty levels close together. A molecule with a small gap was tried at other total moments. Other methods began from r²SCAN+rVV10's moments, and on a slab kept an open shell's total. The lowest state is given, and that search can miss a lower one. The values in HSE06-D3(BJ), rev-vdW-DF2 and RPBE are such single points on r²SCAN+rVV10's structures, and not those methods' own minima or saddles. RPBE has no dispersion term, so can put a state that dispersion binds, as it does a large adsorbed molecule, far too high. Short launches in RPBE start each run, seed its spins, and print the charges of r²SCAN+rVV10's orbitals, which they then hold still. Their energies and forces, of which VASP can warn, aren't used. HSE06's exact exchange is on VASP's coarser grid (PRECFOCK = Fast), which by an estimate puts about 1% of such cases off by 0.02 to 0.05 eV, or over 10% of a small value.", "search": "Paths were searched with the potential PET-MAD (PET-MAD-S 1.6, learned from r²SCAN without spin), with D3(BJ) added. From 1 choice of reacting atoms it relaxed 96 poses with the bonds half made, tried to climb from 4 of them to saddles, and drove the bonds from 26 other starts, and found 3 paths, repeats included. 3 of the lowest paths were then tried in DFT. Each saddle has a negative curvature in DFT, and was followed down on both sides. A lower path, or another reaction altogether, may exist. Any barrier between the gas and the path's start wasn't searched for in DFT. Beside those counts, a second search from 22 new starts, with another learned potential, offered DFT two further paths. The lowest product was also sought by a second search, from new starts. ", "zero_point_terms": "They are harmonic, from the vibrations of 11 atoms at and around the reacting bonds, with all the others held. DFT's are from central differences of 0.03 Å, which soften the turning of an X–H, so that a free H₂'s or HF's reads up to about 200i cm⁻¹. "}, "known_errors": ["Where 17 saddles from the same search were set against experiments, mostly for small molecules on silicon and metals, r²SCAN+rVV10's energy from the gas was off by 0.38 eV on average (70% of their mean size), and too low in 16. Against seven measured activation energies of eliminations from silanes, halodisilanes and germanes in the gas, r²SCAN+rVV10 with zero-point terms was off by 0.18 eV on average (8%), and missed our mark on the changes between like reactions (0.28 eV off, or about 100% of their mean size). On those molecules ωB97M-V (7%) and CCSD(T) (5%) met our marks. The highest step of one atom's removal didn't predict the measured activation energies of eight whole etches of Si and SiO₂, and missed our mark. Three of those, all by halogens or their atoms, had a stage for which no path to a stable product was found, and the other five were off by 0.8 eV on average (about 80%). These checks, and any counts of repeated searches, are from calculations in our DFT code, another code. The quickest 26 of 28 steps that were searched afresh in both codes had the same sort of outcome, though in one a search found only a part of the path. Their r²SCAN+rVV10 barriers and other energies differed by a mean 0.018 eV (under 2%), and by at most 0.05 eV but for two reaction energies (0.13 and 0.28 eV), whose searches probably found different products. The other 2 weren't compared.", "In a random 44 steps with a whole barrier, a harder search from another seed moved that by a mean 0.04 eV (3%), and lowered no highest saddle by over 0.05 eV, but in two it found only a barrier 0.3 or 0.5 eV (5 or 48%) higher. Of eight with a partial or stray path, it lowered one by 1.05 eV (75% of those barriers' mean). Of 11 with no barrier, it gave a saddle in one. ", "Energies are electronic ones, extrapolated to no smearing, with no zero-point, thermal or entropy terms and no spin–orbit coupling. They hold for this slab and coverage, and the slab's size wasn't varied for this case."], "doubts": ["The alloy is one random arrangement, with each layer half Ge and every dimer Si–Ge, whereas Ge gathers at a real face."], "reacting_bonds": {"mechanism_searched": "The reacting Ge atom gains Cl, and the Si atom from which it parts gains H.", "site_and_mechanism": "directly", "bonds_to_form": ["Ge54–Cl81", "Si55–H82"], "bonds_to_break": ["Cl81–H82", "Ge54–Si55"]}, "outcome": "Two saddles were found on the path. On the way other bonds change, and later change back (in intermediate 1, Si53–Cl81 and Ge54–H82 formed). ", "values": [{"quantity": "barrier", "definition": "The energy of saddle 1 less that of the path's start. It's the path's largest rise from a minimum to a later saddle.", "eV": {"r²SCAN+rVV10": 1.63, "HSE06-D3(BJ)": 1.81, "rev-vdW-DF2": 1.49, "RPBE": 2.21}, "agreement": "The slab's 3 methods with dispersion span 0.32 eV, or 20% of r²SCAN+rVV10's value.", "zero_point_term_to_add_eV": {"r²SCAN+rVV10": -0.06}}, {"quantity": "saddle's energy from the gas", "definition": "The energy of saddle 1 less that of the reactants apart. It's negative where the saddle lies below the gas's level.", "eV": {"r²SCAN+rVV10": 1.47, "HSE06-D3(BJ)": 1.63, "rev-vdW-DF2": 1.33, "RPBE": 2.25}, "agreement": "The slab's 3 methods with dispersion agree on the sign, and span 0.30 eV, or 20% of r²SCAN+rVV10's value. RPBE, without dispersion, has the same sign as r²SCAN+rVV10.", "zero_point_term_to_add_eV": {"r²SCAN+rVV10": -0.03}}, {"quantity": "reverse barrier", "definition": "The energy of saddle 1 less that of the path's end. It's the largest such rise on the way back from the path's end.", "eV": {"r²SCAN+rVV10": 1.38, "HSE06-D3(BJ)": 1.53, "rev-vdW-DF2": 1.22, "RPBE": 1.23}, "agreement": "The slab's 3 methods with dispersion span 0.31 eV, or 22% of r²SCAN+rVV10's value.", "zero_point_term_to_add_eV": {"r²SCAN+rVV10": -0.1}}, {"quantity": "largest rise", "definition": "Each method's own largest rise from one state to a later one, between the reactants and the products, among the states that it calculated. In r²SCAN+rVV10 it's from the path's start to saddle 1.", "eV": {"r²SCAN+rVV10": 1.63, "HSE06-D3(BJ)": 1.81, "rev-vdW-DF2": 1.49, "RPBE": 2.25}, "agreement": "The slab's 3 methods with dispersion span 0.32 eV, or 20% of r²SCAN+rVV10's value.", "zero_point_term_to_add_eV": {"r²SCAN+rVV10": -0.06}}, {"quantity": "adsorption energy", "definition": "The energy of the path's start less that of the reactants apart. It's negative where the gas binds, before it reacts. Only places near the reacting sites were searched.", "eV": {"r²SCAN+rVV10": -0.17, "HSE06-D3(BJ)": -0.18, "rev-vdW-DF2": -0.16, "RPBE": 0.04}, "agreement": "The slab's 3 methods with dispersion agree on the sign, and span 0.02 eV, or 12% of r²SCAN+rVV10's value. RPBE, without dispersion, has the opposite sign to r²SCAN+rVV10.", "zero_point_term_to_add_eV": {"r²SCAN+rVV10": 0.03}}, {"quantity": "reaction energy", "definition": "The energy of the path's end less that of the reactants apart. It's negative where the step releases energy. The product is the minimum in which this path ends, and may not be the lowest.", "eV": {"r²SCAN+rVV10": 0.08, "HSE06-D3(BJ)": 0.1, "rev-vdW-DF2": 0.12, "RPBE": 1.02}, "agreement": "The slab's 3 methods with dispersion agree on the sign, and span 0.04 eV. RPBE, without dispersion, has the same sign as r²SCAN+rVV10.", "zero_point_term_to_add_eV": {"r²SCAN+rVV10": 0.07}}, {"quantity": "reaction energy to the lowest product found", "definition": "The same equation's energy, to the lowest product found, which was built from another form of it by exchanging the places of unlike groups on one or two atoms, and relaxed by DFT. No path to that product is given. This case's series take this value. Its route or site: directly. In it Ge54 is bonded to Cl78, Cl81, Si43 and Ge46; Si55 is bonded to H82, Cl79, Si47 and Si48; Cl81 is bonded to Ge54; H82 is bonded to Si55.", "eV": {"r²SCAN+rVV10": -0.16, "HSE06-D3(BJ)": -0.13, "rev-vdW-DF2": -0.11, "RPBE": 0.88}, "agreement": "The slab's 3 methods with dispersion agree on the sign, and span 0.05 eV, or 31% of r²SCAN+rVV10's value. RPBE, without dispersion, has the opposite sign to r²SCAN+rVV10."}], "rate_constants": {"about": "log₁₀ of rates in s⁻¹ over one saddle at one site, by harmonic transition-state theory. Each takes its method's energies, and r²SCAN+rVV10's quantum vibrations of the atoms that the zero-point terms cover, with those under 50 cm⁻¹ raised to that. The spread is that of the methods with dispersion. It isn't the whole error, since tunnelling, other paths, anharmonic motion and the other atoms' entropy are left out. None is given where a barrier is too low for the theory, or from a molecule that the method binds by under 3kT. They haven't been checked against measurements, and aren't rates of growth or etching.", "tables": [{"of": "From the gas over saddle 1. It's for a free site and an ideal gas at 1 Torr, and holds while adsorbed molecules mostly desorb again. None is given where they would mostly fill the site.", "rates": [{"celsius": 25, "log10_per_second": {"r²SCAN+rVV10": -21.6, "HSE06-D3(BJ)": -24.3, "rev-vdW-DF2": -19.3, "RPBE": -34.8}, "spread_in_decades": 5.0}, {"celsius": 250, "log10_per_second": {"r²SCAN+rVV10": -11.1, "HSE06-D3(BJ)": -12.7, "rev-vdW-DF2": -9.9, "RPBE": -18.7}, "spread_in_decades": 2.8}, {"celsius": 600, "log10_per_second": {"r²SCAN+rVV10": -5.5, "HSE06-D3(BJ)": -6.4, "rev-vdW-DF2": -4.7, "RPBE": -10.0}, "spread_in_decades": 1.7}]}, {"of": "From the path's start over saddle 1. The molecule can desorb instead, so this doesn't rank gases by how readily they react.", "rates": [{"celsius": 25, "log10_per_second": {"r²SCAN+rVV10": -14.9, "HSE06-D3(BJ)": -18.0, "rev-vdW-DF2": -12.5, "RPBE": null}, "spread_in_decades": 5.5}, {"celsius": 250, "log10_per_second": {"r²SCAN+rVV10": -3.6, "HSE06-D3(BJ)": -5.4, "rev-vdW-DF2": null, "RPBE": null}}]}, {"of": "Backwards from the path's end over saddle 1.", "rates": [{"celsius": 25, "log10_per_second": {"r²SCAN+rVV10": -9.0, "HSE06-D3(BJ)": -11.5, "rev-vdW-DF2": -6.2, "RPBE": -6.4}, "spread_in_decades": 5.3}, {"celsius": 250, "log10_per_second": {"r²SCAN+rVV10": 0.5, "HSE06-D3(BJ)": -0.9, "rev-vdW-DF2": 2.1, "RPBE": 2.0}, "spread_in_decades": 3.0}, {"celsius": 600, "log10_per_second": {"r²SCAN+rVV10": 5.6, "HSE06-D3(BJ)": 4.8, "rev-vdW-DF2": 6.6, "RPBE": 6.5}, "spread_in_decades": 1.8}]}]}, "states": {"about": "All of these are r²SCAN+rVV10's, unless a key names another method. An atom's number is its place in the cell, and a bonded neighbour is any atom within about 1.3 times the sum of the covalent radii, which at a saddle can be a mere contact. Energies count from the surface before the step, with any arriving gas far away. An imaginary wavenumber is from DFT's curvature along a direction that the optimiser's model gave, so its size is roughly a lower limit. Stiff vibrations are the harmonic ones above 1300 cm⁻¹, of the atoms around the reacting bonds alone. A slab's gap and edges are those of the whole thin slab at its k-points, surface states and underside included, so they aren't the material's own. Those points omit Γ, so they can overstate even the slab's gap, and serve only to compare states. Where a molecule has no bound empty level, its LUMO is a state of its box. The dipole is the whole cell's, and is positive where its positive end is on top. Bader's charges are left out where their basins were doubtful, and on a slab with covalent bonds between like atoms, where their signs can mislead. Hirshfeld's are on another scale, and are usually several times smaller. ", "in_order": [{"state": "the surface before the step", "is": "a minimum", "lengths_Å": {"Ge54–Si55": 2.47}, "bonded_neighbours_Å": {"Ge54": "Cl78 2.16, Si43 2.41, Si55 2.47, Ge46 2.44", "Si55": "Cl79 2.05, Si47 2.34, Si48 2.36, Ge54 2.47"}, "hirshfeld_charges_e": {"Ge54": 0.1, "Si55": 0.1}, "gap_eV": {"r²SCAN+rVV10": 1.48, "HSE06-D3(BJ)": 1.89}, "band_edges_from_the_vacuum_eV": {"r²SCAN+rVV10": {"highest_filled": -6.3, "lowest_empty": -4.82}, "HSE06-D3(BJ)": {"highest_filled": -6.56, "lowest_empty": -4.67}}, "dipole_e_Å": -0.9}, {"state": "the arriving gas", "is": "a molecule of HCl", "lengths_Å": {"Cl81–H82": 1.28}, "stiff_vibrations_per_cm": [2979], "bonded_neighbours_Å": {"Cl81": "H82 1.28", "H82": "Cl81 1.28"}, "hirshfeld_charges_e": {"Cl81": -0.11, "H82": 0.11}, "homo_lumo_gap_eV": {"r²SCAN+rVV10": 7.79, "HSE06-D3(BJ)": 8.3}}, {"state": "the path's start", "is": "a minimum", "energy_eV": -0.17, "lengths_Å": {"Ge54–Cl81": 5.21, "Si55–H82": 4.3, "Cl81–H82": 1.28, "Ge54–Si55": 2.47}, "stiff_vibrations_per_cm": [2870], "bonded_neighbours_Å": {"Ge54": "Cl78 2.18, Si43 2.40, Si55 2.47, Ge46 2.44", "Si55": "Cl79 2.04, Si47 2.34, Si48 2.36, Ge54 2.47", "Cl81": "H82 1.28", "H82": "Cl81 1.28"}, "hirshfeld_charges_e": {"Ge54": 0.1, "Si55": 0.1, "Cl81": -0.13, "H82": 0.06}, "gap_eV": {"r²SCAN+rVV10": 1.48, "HSE06-D3(BJ)": 1.89}, "dipole_e_Å": -1.1}, {"state": "saddle 1", "is": "a saddle", "energy_eV": 1.47, "lengths_Å": {"Ge54–Cl81": 3.19, "Si55–H82": 1.72, "Cl81–H82": 1.84, "Ge54–Si55": 3.05}, "angles_deg": {"H82–Cl81–Ge54": 30, "Si55–Ge54–Cl81": 59, "Cl81–H82–Si55": 121, "Ge54–Si55–H82": 33}, "imaginary_wavenumber_per_cm": 733, "bonded_neighbours_Å": {"Ge54": "H82 1.85, Cl78 2.14, Si43 2.38, Ge46 2.44", "Si55": "H82 1.72, Cl79 2.03, Si47 2.34, Si48 2.35", "Cl81": "none", "H82": "Si55 1.72, Ge54 1.85"}, "hirshfeld_charges_e": {"Ge54": 0.18, "Si55": 0.16, "Cl81": -0.2, "H82": -0.04}, "gap_eV": {"r²SCAN+rVV10": 1.33, "HSE06-D3(BJ)": 1.76}, "dipole_e_Å": -1.03}, {"state": "intermediate 1", "is": "a minimum", "energy_eV": 0.8, "lengths_Å": {"Ge54–Cl81": 3.29, "Si55–H82": 1.61, "Cl81–H82": 2.9, "Ge54–Si55": 3.38}, "other_bonds_since_the_reactants": "Si53–Cl81 and Ge54–H82 formed"}, {"state": "saddle 2", "is": "a saddle", "energy_eV": 0.91, "lengths_Å": {"Ge54–Cl81": 2.76, "Si55–H82": 1.57, "Cl81–H82": 2.69, "Ge54–Si55": 3.4}, "angles_deg": {"H82–Cl81–Ge54": 41, "Si55–Ge54–Cl81": 65, "Cl81–H82–Si55": 100, "Ge54–Si55–H82": 12}, "stiff_vibrations_per_cm": [1647], "bonded_neighbours_Å": {"Ge54": "H82 1.90, Cl78 2.14, Cl81 2.76, Si43 2.42, Ge46 2.43", "Si55": "H82 1.57, Cl79 2.03, Si48 2.33, Si47 2.34", "Cl81": "Si53 2.47, Ge54 2.76", "H82": "Si55 1.57, Ge54 1.90"}, "hirshfeld_charges_e": {"Ge54": 0.23, "Si55": 0.17, "Cl81": -0.15, "H82": -0.09}, "gap_eV": {"r²SCAN+rVV10": 1.03, "HSE06-D3(BJ)": 1.45}, "dipole_e_Å": -0.93, "other_bonds_since_the_reactants": "Si53–Cl81 formed"}, {"state": "the path's end", "is": "a minimum", "energy_eV": 0.08, "lengths_Å": {"Ge54–Cl81": 2.17, "Si55–H82": 1.49, "Cl81–H82": 2.56, "Ge54–Si55": 3.59}, "stiff_vibrations_per_cm": [2140], "bonded_neighbours_Å": {"Ge54": "Cl81 2.17, Cl78 2.18, Si43 2.41, Ge46 2.45", "Si55": "H82 1.49, Cl79 2.03, Si47 2.32, Si48 2.33", "Cl81": "Ge54 2.17", "H82": "Si55 1.49"}, "hirshfeld_charges_e": {"Ge54": 0.2, "Si55": 0.15, "Cl81": -0.11, "H82": -0.1}, "gap_eV": {"r²SCAN+rVV10": 1.52, "HSE06-D3(BJ)": 1.94}, "dipole_e_Å": -0.91}]}, "structures": {"about": "Positions in Å of the reacting groups and the atoms that hold them, with the vacuum along +z. The minima and saddles are r²SCAN+rVV10's. The slab is periodic in its plane, so two bonded atoms may be printed a cell apart.", "the path's start": "Si43 4.11 9.77 13.85; Ge46 1.29 6.96 13.92; Si47 -1.30 9.63 13.90; Si48 1.43 12.36 13.83; Si53 -0.52 6.04 15.17; Ge54 2.24 8.88 15.08; Si55 0.47 10.61 15.08; Cl78 2.76 8.39 17.14; Cl79 0.00 11.10 17.01; Cl81 0.08 8.35 19.79; H82 0.86 8.45 18.78", "saddle 1": "Si43 4.17 9.84 13.79; Ge46 1.26 6.91 13.98; Si47 -1.34 9.60 13.96; Si48 1.46 12.37 13.79; Si53 -0.54 6.04 15.30; Ge54 2.53 8.69 15.08; Si55 0.32 10.79 15.10; Cl78 3.46 8.14 16.93; Cl79 -0.30 11.80 16.75; Cl81 0.05 8.40 17.06; H82 1.02 9.41 15.87", "saddle 2": "Si43 4.13 9.81 13.84; Ge46 1.27 6.82 13.92; Si47 -1.32 9.60 13.95; Si48 1.42 12.47 13.78; Si53 -0.45 6.17 15.44; Ge54 2.62 8.44 15.14; Si55 0.27 10.90 15.07; Cl78 3.79 7.92 16.85; Cl79 -0.27 11.56 16.90; Cl81 0.46 8.03 16.79; H82 1.53 9.98 15.29", "the path's end": "Si43 4.11 9.79 13.86; Ge46 1.29 6.95 13.97; Si47 -1.40 9.64 13.86; Si48 1.41 12.46 13.78; Si53 -0.54 6.03 15.19; Ge54 2.75 8.40 15.30; Si55 0.19 10.89 14.99; Cl78 4.31 7.07 16.05; Cl79 -0.29 11.41 16.89; Cl81 2.10 9.00 17.28; H82 1.26 9.86 15.02"}, "run_times": ["search for the step's paths with the learned potential PET-MAD and D3(BJ) (82 atoms): 4,038 s on 16 vCPUs (AMD EPYC).", "starts for a second search with the learned potential PET-MAD and D3(BJ) (82 atoms): 260 s on 8 vCPUs (AMD EPYC).", "searches for saddles and their ends with a learned potential, and not DFT (82 atoms): 33 s on one shared H100.", "single points on a second search's paths with the learned potential PET-MAD and D3(BJ) (82 atoms): 31 s on 4 vCPUs (AMD EPYC).", "r²SCAN+rVV10 relaxation in VASP, with the learned potential PET-MAD choosing the steps, 6 runs (80 to 82 atoms): 466 to 1,379 s each on 32 vCPUs (AMD EPYC, Intel Xeon).", "r²SCAN+rVV10 single point in VASP, after a rough start in RPBE, 13 runs (80 to 82 atoms): 259 to 401 s each on 32 vCPUs (AMD EPYC, Intel Xeon).", "r²SCAN+rVV10 relaxation of a molecule in VASP, with the learned potential PET-MAD choosing the steps (2 atoms): 57 s on 8 vCPUs (AMD EPYC).", "r²SCAN+rVV10 single point of a molecule in VASP, after a rough start in RPBE (2 atoms): 91 s on 8 vCPUs (AMD EPYC).", "r²SCAN+rVV10 search for saddles and their ends in VASP, with the learned potential PET-MAD choosing the steps (82 atoms): 14,805 s on 32 vCPUs (AMD EPYC).", "search for the lowest product with the learned potential PET-MAD and D3(BJ) (82 atoms): 179 s on 16 vCPUs (AMD EPYC).", "first guesses at the step's saddles with the learned potential PET-MAD and D3(BJ) (82 atoms): 258 s on 16 vCPUs (AMD EPYC).", "relaxations with a learned potential, and not DFT (82 atoms): 52 s on one shared H100.", "checks of the proposed structures with the learned potential PET-MAD and D3(BJ) (82 atoms): 21 s on 8 vCPUs (AMD EPYC).", "r²SCAN+rVV10 relaxation in VASP, by BFGS steps (82 atoms): 1,530 s on 32 vCPUs (AMD EPYC).", "rev-vdW-DF2 single point in VASP, after a rough start in RPBE, 7 runs (80 to 82 atoms): 266 to 504 s each on 16 vCPUs (AMD EPYC, Intel Xeon).", "RPBE single point in VASP, after a rough start in RPBE, 7 runs (80 to 82 atoms): 226 to 346 s each on 16 vCPUs (AMD EPYC, Intel Xeon).", "HSE06-D3(BJ) single point in VASP, after a rough start in RPBE, 7 runs (80 to 82 atoms): 933 to 1,458 s each on 32 vCPUs (AMD EPYC, Intel Xeon).", "rev-vdW-DF2 single point of a molecule in VASP, after a rough start in RPBE (2 atoms): 48 s on 8 vCPUs (AMD EPYC).", "RPBE single point of a molecule in VASP, after a rough start in RPBE (2 atoms): 26 s on 8 vCPUs (AMD EPYC).", "HSE06-D3(BJ) single point of a molecule in VASP, after a rough start in RPBE (2 atoms): 37 s on 8 vCPUs (AMD EPYC).", "r²SCAN+rVV10 force constants by finite differences in VASP, 9 runs (80 to 82 atoms): 4,071 to 7,024 s each on 32 vCPUs (AMD EPYC, Intel Xeon).", "r²SCAN+rVV10 force constants by finite differences in VASP (2 atoms): 359 s on 8 vCPUs (AMD EPYC).", "r²SCAN+rVV10 search for a saddle and its ends in VASP, with the learned potential PET-MAD choosing the steps, 2 runs (82 atoms): 3,598 to 3,858 s each on 32 vCPUs (Intel Xeon)."]}